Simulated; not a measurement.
{"formula": "Rb10Au4O3", "space_group": "I4/mmm", "property": "orbital make-up of the electronic states", "method": {"name": "r²SCAN, with Löwdin's projections of the states", "program": "our DFT code", "known_error": "In our tests on 61 crystals, our DFT code and VASP agreed within 0.05 eV on a centre and 1 point on a share nine times in ten, but another choice of orbitals often changes a share by 10 to 60% of itself, and typically moves a centre by 0.1 eV, or by 0.3 for an early metal's d and 0.7 for a metal's p."}, "notes": ["Our DFT code projects the states on free atoms' orbitals, made orthogonal by Löwdin's method, and our own script averages over energy, so counts and shares are approximate.", "A shell's centre is the mean energy of the middle 80% of its filled states, over all its element's atoms, and its marks are the means around their 10% and 90% points. Its count includes its share of the bonds, so a formally empty shell has one too.", "What a shell has below the lowest energy that is counted, as in the 2s bands of N, O and F, is left out, so its count can be short.", "Energies are from the valence-band top, and states are counted down to −12 eV, or −17 for Rb 4p. A shell may have gaps between its marks, so its centre is a mean and needn't be a level. Weight in a distant band can pull a mark far out, and the centre too.", "The shares of the highest filled and the lowest empty state are means over any states that are degenerate with them. Those within 0.3 eV can differ, since a flatter band nearby can outweigh that state.", "These states are calculated without spin–orbit coupling, which would split Au 5d and Rb 4p.", "The remaining notes are on the crystal's structure and ground state.", "In an intermetallic compound, boride, carbide or silicide of a transition metal, the gap in r²SCAN can be too wide as well as too narrow."], "caution": "Some of these results are doubtful; see the notes after them.", "values": {"filled_shells": {"Rb 4p": {"electrons_per_atom": 6.0, "centre_eV": -11.71, "lower_mark_eV": -12.1, "upper_mark_eV": -11.1}, "Au 5d": {"electrons_per_atom": 10.0, "centre_eV": -3.54, "lower_mark_eV": -3.7, "upper_mark_eV": -3.4}, "O 2p": {"electrons_per_atom": 5.4, "centre_eV": -0.53, "lower_mark_eV": -0.9, "upper_mark_eV": -0.1}}, "shares_within_0.3_eV_of_the_valence_band_top_percent": {"O 2p": 92, "the rest": 8}, "shares_within_0.3_eV_of_the_conduction_band_bottom_percent": {"O 2p": 3, "the rest": 97}, "shares_of_the_highest_filled_state_percent": {"O 2p": 94, "the rest": 6}, "shares_of_the_lowest_empty_state_percent": {"O 2p": 1, "the rest": 99}}, "structure": {"cell": {"a": 5.502, "c": 39.111}, "sites": [["Rb", "4c", 0, 0.5, 0], ["Rb", "4e", 0, 0, 0.0704], ["Rb", "4e", 0, 0, 0.2094], ["Rb", "8g", 0, 0.5, 0.1391], ["Au", "4e", 0, 0, 0.2997], ["Au", "4e", 0, 0, 0.4313], ["O", "2a", 0, 0, 0], ["O", "4e", 0, 0, 0.1418]], "relaxed_in": "r²SCAN", "starting_structure": "a calculated one from the Alexandria database"}, "ground_state": {"method": "r²SCAN", "program": "our DFT code", "energy_above_hull_meV_per_atom": 19, "magnetic_order": "none"}, "notes_on_the_results": {"notes": ["The highest energy at which Rb 4p holds most of the states is −10.93 eV, and the next band begins 7.15 eV above that.", "The rest of the states lies in shells that aren't named, such as most elements' outer s, or in no orbital, as between the atoms. At the conduction-band bottom it is so large that the named shells are a poor description. Most metals' empty p shells aren't projected on, so their neighbours' counts and shares take in part of that weight."]}, "run_times": {"this_property": ["Our DFT code, r²SCAN single point with density of states (17 atoms, 6×6×6 k-mesh, 10×10×10 k-mesh for the density of states): 97 s on 16 vCPUs (Intel Xeon)."]}}